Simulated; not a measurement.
{"material": "amorphous Zr₅₀Cu₅₀", "nominal_atomic_percent": {"Cu": 50, "Zr": 50}, "how_its_cells_were_made": "The learned potential PET-MAD-S 1.6 cooled 6 melts of about 100 atoms (starting temperature 1700 to 1900 K) at 13 to 15 K/ps, with its pressure corrected to DFT's, to 45% of their starting temperature, and then to 300 K in a few ps. VASP, in r²SCAN at one k-point, without spin, then relaxed each glass's atoms and volume at 0 K. So fast a quench leaves more disorder than a real glass has, and the composition may really crystallise or unmix.", "cell": "Number 3 of 6. One cell's values scatter about the glass's.", "atoms_in_the_cell": {"Cu": 50, "Zr": 50}, "structure": {"method": "A learned potential's quench, relaxed in r²SCAN by VASP.", "cubic_cell_side_angstrom": 12.017, "positions_angstrom": {"Cu": [[2.73, 10.66, 8.62], [7.36, 3.47, 0.72], [9.54, 2.35, 0.95], [4.83, 5.92, 6.53], [5.13, 7.3, 4.12], [1.12, 1.67, 11.0], [2.37, 10.54, 1.61], [2.72, 3.14, 8.56], [4.41, 2.48, 4.76], [4.89, 11.24, 7.65], [5.35, 7.68, 1.76], [7.93, 9.37, 11.98], [1.13, 8.4, 0.62], [1.51, 0.91, 1.44], [9.5, 1.64, 5.61], [7.21, 8.05, 8.48], [3.6, 0.33, 0.36], [1.38, 0.89, 8.56], [11.97, 6.31, 1.89], [0.69, 3.66, 9.62], [4.26, 10.35, 10.61], [1.72, 11.61, 3.62], [8.66, 3.8, 10.35], [6.42, 0.98, 8.76], [9.43, 7.09, 7.21], [3.37, 2.76, 2.12], [11.56, 7.59, 8.61], [2.71, 4.12, 6.12], [10.94, 3.3, 11.16], [7.16, 5.56, 11.06], [3.74, 9.45, 3.22], [11.84, 8.76, 10.66], [2.14, 4.79, 1.67], [11.63, 6.28, 6.46], [7.07, 10.01, 7.04], [3.58, 8.8, 0.44], [9.4, 9.26, 8.14], [10.16, 9.97, 3.45], [11.15, 2.89, 4.27], [1.67, 8.47, 7.64], [7.66, 7.13, 0.84], [5.83, 3.12, 2.77], [2.98, 6.37, 11.81], [11.16, 0.77, 0.08], [6.91, 1.08, 1.56], [8.81, 9.34, 5.52], [5.89, 0.44, 11.28], [5.06, 2.27, 0.58], [10.19, 4.69, 2.94], [11.75, 10.59, 1.25]], "Zr": [[3.84, 0.87, 9.68], [8.49, 2.53, 3.29], [10.47, 4.98, 8.74], [7.28, 5.39, 8.34], [10.96, 1.49, 9.2], [2.47, 8.28, 10.07], [5.14, 5.11, 0.83], [0.68, 5.33, 4.28], [9.48, 5.24, 0.48], [0.03, 10.56, 8.4], [7.5, 8.81, 2.93], [3.02, 1.07, 6.52], [1.59, 5.74, 8.1], [5.42, 9.9, 5.09], [4.6, 0.38, 3.25], [6.71, 3.92, 5.36], [8.4, 2.7, 7.78], [2.74, 7.15, 2.4], [4.6, 8.54, 7.86], [0.28, 5.95, 11.25], [8.4, 1.2, 10.79], [3.95, 4.88, 3.88], [5.58, 10.49, 1.04], [0.65, 8.95, 3.37], [9.96, 7.2, 3.97], [2.87, 3.52, 11.41], [7.15, 7.22, 5.8], [4.3, 5.7, 9.39], [0.19, 3.07, 6.81], [9.06, 11.75, 7.64], [8.01, 11.56, 4.14], [5.76, 7.86, 10.94], [1.66, 2.23, 4.05], [2.43, 10.32, 5.8], [0.08, 3.27, 1.49], [11.12, 0.55, 2.96], [10.07, 10.71, 10.54], [10.36, 8.28, 1.01], [1.36, 11.07, 11.22], [9.46, 4.76, 5.64], [7.4, 5.6, 3.09], [5.0, 3.29, 7.43], [8.9, 11.41, 1.31], [6.89, 10.51, 9.75], [6.37, 0.81, 6.07], [11.97, 0.16, 5.87], [9.24, 7.52, 10.23], [11.4, 8.97, 6.07], [2.7, 7.38, 5.48], [5.92, 3.25, 10.32]]}}, "density": {"method": "The volume that VASP's r²SCAN gave after the learned potential's quench.", "known_error": "Against 31 measured amorphous metals it was 3% high on average, and its root-mean-square error in a change was 9%.", "g_per_cm3": 7.4}, "resistivity": {"method": "Calculated by the Kubo–Greenwood formula, in r²SCAN without spin, by our plane-wave PAW DFT code, at 500 eV on a shifted 3×3×3 mesh. The formula's delta function is broadened to a half-width of 0.1 eV at 1/e of its height. The conductivity is averaged over the axes. The structure is VASP's relaxed one, with no thermal motion, so the temperature enters only by the Fermi function. Spin–orbit coupling, localisation beyond the cell, and a real sample's impurities, voids and surfaces are left out.", "known_error": "It narrowly missed our bar on 93 measured amorphous metals with under 40% of Mn, Fe and Co. It was about 10% low on average, and the root-mean-square error of the logarithm was 26% (32% among films), against 53% for one constant. By a split made afterwards, the 71 that are based on transition metals give 21% against 28%, with 83% of clearly different pairs in the right order, where our bar is 85%. All ten that measure over 300 µΩ cm came out at 0.4 to 0.7 of that. Only one of the 93 held nitrogen, and none was a boride or phosphide of an early transition metal.", "at_300_k_microohm_cm": 159.0, "at_other_broadenings_microohm_cm": {"0.05 eV": 168.0, "0.2 eV": 158.0, "0.4 eV": 156.0}, "notes_on_the_results": {"cautions": ["Among the checked alloys that were calculated at 100 to 200 µΩ cm, one constant did as well as this method (22%), so a small difference from another such alloy may not be real."]}}, "density_of_states": {"method": "Our sums over the same levels, in r²SCAN without spin, by our plane-wave PAW DFT code, each broadened by exp(−x²/s²) with s = 0.15 eV, and counting both spins.", "known_error": "It wasn't checked against measurements. A measured Sommerfeld coefficient is larger than the bare one, by the electrons' coupling to vibrations and spins.", "at_the_fermi_level_per_ev_and_atom": 0.83}, "run_times": ["r²SCAN ground state and Kubo–Greenwood sums in our DFT code (100 atoms): 342 s on 16 vCPUs (AMD EPYC)."]}